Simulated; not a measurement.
{"film": "amorphous In–Ga–Zn oxide (In:Ga:Zn = 3:1:1)", "defect": "none", "method": "Plane-wave PAW DFT in VASP 6.6.1, with the potentials In_d, Ga_d_GW, Zn, O and H, at 450 eV, in a periodic amorphous cell of about 72 metal atoms, made self-consistent at the one k-point (¼, ¼, ¼). Each run begins with a rough one in PBEsol, which in a charged cell gives a BRMIX warning, as it starts from neutral atoms. Every run is a single point at a structure that r²SCAN relaxed in our DFT code, in a cell that a learned potential had quenched. r²SCAN and LAK are meta-GGAs, and HSE06 is a screened hybrid. A quadrupole coupling, as NMR sees it, is C_Q = eQV_zz/h, where V_zz is the largest principal value in size of the electric field gradient at the nucleus, with the atoms at rest and no spin. η is that tensor's asymmetry, from 0 to 1, and near 1 the sign of C_Q means little. Q is 2.85783 for ²H, −25.58 for ¹⁷O, 772 for ¹¹⁵In, 107 for ⁷¹Ga and 122 for ⁶⁷Zn, in mb (Pyykkö, Mol. Phys. 116, 1328, 2018), the last good to 8%. The cores are frozen, so their polarisation is left out. Semicore r²SCAN frees the s and p shells under the metals' d shells, with their _sv_GW potentials at 520 eV. In, Ga and Zn count as bonded to O within 2.65, 2.35 and 2.5 Å, and to H within 2.45, 2.2 and 2.25, and H to O within 1.3.", "film's_making": "The film is modelled by 8 cubic, periodic and stoichiometric cells of 168 atoms, with no surface and no hydrogen of their own. A learned potential cooled each from a melt, at 10 K/ps from 1,900 to 700 K, at no pressure. r²SCAN relaxed the cells to zero pressure, though a cube keeps a shear stress of about 1 GPa, and aged them: it put a vacancy (neutral, and +2) or a proton at each O, or a hydride beside each metal atom, relaxed, undid that and relaxed again, and kept any form that was over 0.04 eV lower with no O–O or metal–metal bond. A wider search can still find lower ones. A sputtered or ALD film isn't made so, and its structure may differ.", "known_errors": "Against PySCF's r²SCAN with all electrons in 11 small molecules, the gradients at In, Ga and Zn were on average 10 to 12% too small with the usual potentials, and 2 to 4% with semicore ones, which free the next s and p shells. With either they were about 4% too small at O, and 3% too large at H. In four cells of amorphous InGaZnO₄, semicore potentials raised In's by 10%, Ga's by 9% and Zn's by 4%. No value here is corrected for that. In five defects' cells with the usual potentials, a cutoff of 600 eV or four k-points moved an element's in r²SCAN by under 1% on average. No larger cell was tried, and no second code has repeated a film.", "lab_check": "Against seven measured couplings of Zn, Ga and O in crystalline oxides and hydroxides, r²SCAN's median miss was 20%, which misses our bar of 15%, LAK's 20% and HSE06's 18%. r²SCAN's were 20 to 26% too small at three Ga, 43% at the one Zn, and up to 17% too large at three O. With semicore potentials, which we tried afterwards, its median miss was 18%. We found none at In or H, or in a film.", "series": "Quadrupole couplings: perfect cells of amorphous In–Ga–Zn oxide (In:Ga:Zn = 3:1:1)", "cell": {"name": "cell 5", "atoms": "In42 Ga14 Zn14 O98", "side_Å": 13.07, "film's_density_g/cm³": 6.27}, "¹¹⁵In": {"columns": "the atom (and its neighbours), its shortest and longest bonds in Å, C_Q in MHz in r²SCAN, LAK, HSE06 and semicore r²SCAN, and η in r²SCAN", "rows": ["0 (6 O) 2.15 2.27 203 200 214 219 0.38", "1 (6 O) 2.12 2.31 172 168 181 188 0.57", "2 (6 O) 2.07 2.25 -195 -194 -205 -197 0.69", "3 (5 O) 2.06 2.17 -181 -178 -193 -206 0.97", "4 (5 O) 2.08 2.27 -191 -187 -203 -206 0.68", "5 (5 O) 2.12 2.22 -197 -194 -209 -217 0.57", "6 (5 O) 2.04 2.24 168 166 179 184 0.37", "7 (5 O) 2.06 2.33 -197 -195 -207 -217 0.42", "8 (6 O) 2.12 2.29 -133 -131 -142 -149 0.32", "9 (6 O) 2.12 2.32 127 128 132 135 0.52", "10 (5 O) 2.09 2.23 -213 -211 -227 -228 0.61", "11 (5 O) 2.07 2.18 247 244 257 276 0.56", "12 (6 O) 2.05 2.46 -342 -341 -363 -373 0.68", "13 (5 O) 2.08 2.30 -154 -152 -164 -153 0.51", "14 (6 O) 2.15 2.28 -122 -121 -130 -142 0.77", "15 (6 O) 2.05 2.45 -397 -396 -420 -420 0.14", "16 (5 O) 2.06 2.26 -163 -162 -172 185 0.97", "17 (5 O) 2.14 2.20 205 202 216 237 0.22", "18 (6 O) 2.09 2.27 -213 -211 -224 -236 0.35", "19 (6 O) 2.13 2.27 -121 -118 -128 -127 0.69", "20 (5 O) 2.02 2.26 -241 -238 -255 -249 0.32", "21 (5 O) 2.05 2.34 255 252 269 276 0.82", "22 (6 O) 2.07 2.33 -265 -264 -279 -281 0.48", "23 (6 O) 2.04 2.33 189 187 198 214 0.21", "24 (6 O) 2.11 2.36 157 157 166 171 0.92", "25 (5 O) 2.07 2.28 171 168 181 199 0.43", "26 (5 O) 2.01 2.20 -201 -199 -217 -214 0.86", "27 (6 O) 2.08 2.32 152 149 158 170 0.68", "28 (5 O) 2.03 2.27 -216 -214 -228 -238 0.66", "29 (6 O) 2.10 2.28 158 156 166 165 0.84", "30 (5 O) 2.03 2.48 272 270 286 287 0.38", "31 (6 O) 2.12 2.34 -110 -109 -115 -106 0.20", "32 (6 O) 2.08 2.32 -271 -267 -286 -283 0.78", "33 (4 O) 2.01 2.08 255 252 267 279 0.49", "34 (5 O) 2.08 2.22 366 360 386 415 0.44", "35 (6 O) 2.11 2.30 163 161 170 180 0.63", "36 (6 O) 2.09 2.49 244 241 255 264 0.61", "37 (6 O) 2.08 2.32 -203 -204 -213 -222 0.78", "38 (4 O) 2.05 2.10 228 222 239 250 0.52", "39 (5 O) 2.06 2.24 -173 -171 -187 -196 0.08", "40 (6 O) 2.09 2.36 -190 -187 -201 -198 0.29", "41 (5 O) 2.10 2.17 208 206 216 228 0.11"], "mean_size_of_C_Q_MHz": {"all": {"r²SCAN": 205, "LAK": 203, "HSE06": 217, "semicore r²SCAN": 223}, "the 19 with 5 O": {"r²SCAN": 211, "LAK": 209, "HSE06": 224, "semicore r²SCAN": 232}, "the 21 with 6 O": {"r²SCAN": 196, "LAK": 195, "HSE06": 207, "semicore r²SCAN": 211}}}, "⁷¹Ga": {"columns": "the atom (and its neighbours), its shortest and longest bonds in Å, C_Q in MHz in r²SCAN, LAK, HSE06 and semicore r²SCAN, and η in r²SCAN", "rows": ["42 (4 O) 1.82 2.00 24.3 24.4 25.1 26.2 0.84", "43 (4 O) 1.81 1.91 19.0 19.0 19.8 20.9 0.33", "44 (4 O) 1.81 1.89 14.0 14.0 14.4 15.3 0.95", "45 (6 O) 1.90 2.17 7.2 7.4 7.4 8.1 0.84", "46 (4 O) 1.83 1.91 -17.2 -17.4 -18.1 -19.4 0.72", "47 (5 O) 1.83 2.06 21.0 21.1 21.7 22.9 0.89", "48 (4 O) 1.82 1.98 26.3 26.5 27.2 28.2 0.77", "49 (4 O) 1.83 1.97 23.1 23.4 23.7 24.8 0.23", "50 (5 O) 1.88 2.06 -12.5 -12.5 -13.0 -14.2 0.53", "51 (4 O) 1.80 1.85 -16.7 -16.6 -17.3 -18.4 0.18", "52 (4 O) 1.83 1.85 -7.2 -7.4 -7.5 -8.1 0.14", "53 (5 O) 1.88 2.16 11.1 11.2 11.4 12.5 0.53", "54 (4 O) 1.78 1.94 21.7 21.7 22.5 22.9 0.73", "55 (5 O) 1.86 2.05 -6.7 -6.7 -6.9 -6.7 0.77"], "mean_size_of_C_Q_MHz": {"all": {"r²SCAN": 16.3, "LAK": 16.4, "HSE06": 16.9, "semicore r²SCAN": 17.8}, "the 9 with 4 O": {"r²SCAN": 18.8, "LAK": 18.9, "HSE06": 19.5, "semicore r²SCAN": 20.5}, "the 4 with 5 O": {"r²SCAN": 12.8, "LAK": 12.9, "HSE06": 13.3, "semicore r²SCAN": 14.1}}}, "⁶⁷Zn": {"columns": "the atom (and its neighbours), its shortest and longest bonds in Å, C_Q in MHz in r²SCAN, LAK, HSE06 and semicore r²SCAN, and η in r²SCAN", "rows": ["56 (4 O) 1.94 2.02 24.2 24.6 24.3 25.5 0.60", "57 (4 O) 1.97 2.05 15.2 15.6 15.6 15.2 0.20", "58 (4 O) 1.84 2.17 -32.1 -32.4 -33.8 -34.0 0.32", "59 (4 O) 2.00 2.07 9.2 9.4 9.5 10.0 0.49", "60 (4 O) 1.89 2.05 22.5 22.7 22.8 23.2 0.58", "61 (4 O) 1.89 2.10 30.9 31.5 31.4 32.5 0.90", "62 (4 O) 1.92 2.02 -18.7 -18.9 -19.7 -20.4 0.34", "63 (4 O) 1.96 1.98 16.9 17.3 16.9 17.8 0.88", "64 (3 O) 1.88 1.94 48.4 49.2 48.8 50.6 0.44", "65 (3 O) 1.87 1.90 54.3 55.2 54.6 55.9 0.13", "66 (4 O) 1.92 1.97 7.8 -7.8 -8.0 -8.0 0.99", "67 (4 O) 1.87 2.06 29.8 30.4 30.2 31.2 0.77", "68 (4 O) 1.95 2.07 -17.3 -17.7 -18.0 -19.1 0.97", "69 (4 O) 1.93 2.07 -18.5 -18.7 -19.4 -20.3 0.65"], "mean_size_of_C_Q_MHz": {"all": {"r²SCAN": 24.7, "LAK": 25.1, "HSE06": 25.2, "semicore r²SCAN": 26.0}, "the 12 with 4 O": {"r²SCAN": 20.2, "LAK": 20.6, "HSE06": 20.8, "semicore r²SCAN": 21.4}}}, "¹⁷O": {"columns": "the atom (and its neighbours), its shortest and longest bonds in Å, C_Q in MHz in r²SCAN, LAK, HSE06 and semicore r²SCAN, and η in r²SCAN", "rows": ["70 (In2Zn) 1.89 2.12 -5.18 -4.81 -5.50 -5.17 0.96", "71 (In4) 2.09 2.28 -1.32 -1.20 -1.40 -1.32 0.09", "72 (In3) 2.02 2.18 2.97 2.70 3.16 2.98 0.26", "73 (In3Zn) 1.93 2.22 -2.13 -2.00 -2.21 -2.09 0.40", "74 (In3Ga) 2.01 2.19 -1.17 -1.05 -1.28 -1.17 0.20", "75 (InGa2) 1.85 2.12 4.60 4.28 4.81 4.62 0.67", "76 (InGaZn) 1.82 2.04 5.11 4.60 5.39 5.11 0.43", "77 (In4) 2.12 2.36 3.30 3.07 3.44 3.27 0.58", "78 (InGaZn) 1.82 2.16 5.41 -5.16 5.60 5.43 0.99", "79 (InGa2) 1.88 2.17 5.38 4.93 5.67 5.40 0.78", "80 (GaZn3) 1.86 2.06 -2.94 -2.81 -3.08 -2.96 0.58", "81 (In3Zn) 2.01 2.21 -1.66 -1.60 -1.71 -1.65 0.50", "82 (In3Zn) 2.00 2.28 -1.42 -1.29 -1.60 -1.42 0.51", "83 (In3Ga) 1.93 2.30 1.74 1.65 1.79 1.74 0.78", "84 (In2Ga) 1.83 2.12 2.92 2.74 2.96 2.94 0.17", "85 (In3Zn) 2.16 2.22 -2.98 -2.72 -3.22 -2.97 0.33", "86 (In2Ga) 1.78 2.18 4.52 4.07 4.81 4.52 0.79", "87 (In2Ga) 1.92 2.17 5.98 5.60 6.25 5.99 0.52", "88 (In3Zn) 1.95 2.32 2.79 2.71 2.83 2.77 0.61", "89 (In2Ga) 1.81 2.15 5.85 5.54 6.03 5.85 0.38", "90 (In2Ga) 1.98 2.14 5.55 5.19 5.80 5.55 0.57", "91 (In3Ga) 2.08 2.28 2.00 1.89 2.12 2.00 0.60", "92 (In2GaZn) 1.99 2.34 -2.08 -1.99 -2.15 -2.07 0.78", "93 (In2Ga) 1.85 2.13 -3.56 -3.36 3.76 -3.57 0.99", "94 (In2Ga) 1.83 2.08 5.33 4.84 5.64 5.33 0.50", "95 (In3Zn) 1.89 2.25 1.59 1.48 1.69 1.60 0.26", "96 (In2Ga) 1.86 2.18 4.88 4.57 5.15 4.88 0.27", "97 (InGaZn2) 1.85 2.24 -2.57 -2.46 -2.66 -2.57 0.48", "98 (In3Ga) 1.94 2.26 2.30 2.13 2.47 2.29 0.57", "99 (In3Zn) 2.10 2.24 -1.86 -1.75 -1.95 -1.88 0.77", "100 (In3) 2.06 2.18 3.10 2.90 3.24 3.09 0.62", "101 (In2Zn2) 1.98 2.13 -1.87 -1.76 -2.00 -1.84 0.23", "102 (In2Ga) 1.83 2.19 4.86 4.49 5.12 4.87 0.14", "103 (In3Zn) 2.02 2.33 4.86 4.42 5.16 4.86 0.13", "104 (In2Zn) 1.97 2.20 -4.14 -3.91 -4.28 -4.10 0.81", "105 (In3) 2.01 2.15 4.62 4.12 4.98 4.61 0.13", "106 (InGa2) 1.83 2.11 4.76 4.38 4.99 4.77 0.82", "107 (In3Zn) 2.07 2.22 0.84 0.85 0.83 0.84 0.11", "108 (In2Ga) 1.97 2.28 -4.07 -3.84 -4.27 -4.06 0.41", "109 (In2Ga2) 1.85 2.45 -2.92 -2.75 -3.04 -2.93 0.96", "110 (In2Zn) 1.92 2.22 5.45 5.01 5.73 5.44 0.32", "111 (In2Zn) 2.01 2.08 6.16 5.68 6.42 6.14 0.24", "112 (In2Ga) 1.86 2.18 4.96 4.59 5.23 4.97 0.33", "113 (InGa2) 1.84 2.10 5.61 5.35 5.80 5.62 0.38", "114 (In3) 2.02 2.08 4.93 4.38 5.30 4.92 0.52", "115 (In4) 2.10 2.19 -1.34 -1.26 -1.40 -1.34 0.63", "116 (In2Ga2) 1.86 2.20 -1.74 -1.64 -1.85 -1.76 0.94", "117 (In3) 2.05 2.07 5.48 5.01 5.79 5.47 0.34", "118 (InGaZn2) 1.87 2.27 2.51 2.46 2.47 2.48 0.33", "119 (In2Ga) 1.83 2.25 -5.44 -5.23 -5.62 -5.44 0.24", "120 (InGaZn) 1.89 2.01 -5.19 -4.84 -5.46 -5.19 0.82", "121 (In3) 2.08 2.26 -4.01 -3.72 -4.24 -3.99 0.79", "122 (In2Zn2) 1.96 2.21 1.83 1.74 1.92 1.82 0.23", "123 (In3) 2.05 2.28 3.38 3.03 3.62 3.37 0.81", "124 (In3Zn) 1.97 2.25 1.55 1.53 1.59 1.55 0.75", "125 (In2GaZn) 1.80 2.26 -2.25 -2.04 -2.39 -2.24 0.57", "126 (In3) 2.09 2.15 4.72 4.46 4.95 4.72 0.63", "127 (In2Zn2) 2.02 2.10 2.21 2.07 2.36 2.19 0.85", "128 (In2Zn2) 2.00 2.27 2.84 2.77 2.91 2.83 0.79", "129 (InGaZn2) 1.87 2.12 -2.07 -1.95 -2.13 -2.08 0.28", "130 (In3Ga) 1.84 2.49 3.59 3.36 3.77 3.61 0.96", "131 (In3Zn) 1.99 2.37 -2.72 -2.63 -2.83 -2.72 0.37", "132 (In2Ga) 1.91 2.13 5.59 5.19 5.83 5.59 0.71", "133 (In4) 2.05 2.31 2.08 1.92 2.20 2.06 0.65", "134 (In2Ga) 1.89 2.18 3.56 3.23 3.81 3.56 0.26", "135 (In3Ga) 1.84 2.48 3.31 3.07 3.46 3.30 0.71", "136 (In2GaZn) 1.89 2.39 4.40 4.17 4.58 4.40 0.28", "137 (In3Zn) 1.93 2.26 -2.60 -2.56 -2.62 -2.58 0.98", "138 (In3Zn) 1.97 2.26 -1.41 -1.37 -1.49 -1.41 0.91", "139 (In2Ga2) 1.86 2.33 -3.00 -2.82 -3.19 -3.02 0.77", "140 (InZn2) 1.84 2.09 4.20 3.79 4.41 4.21 0.42", "141 (In2Ga) 1.85 2.19 5.27 4.77 5.57 5.27 0.50", "142 (In3Ga) 1.89 2.27 -3.18 -3.04 3.32 -3.20 0.94", "143 (In3Ga) 2.06 2.32 -1.37 -1.39 -1.38 -1.37 0.43", "144 (In2Zn) 1.88 2.08 5.35 4.95 5.60 5.33 0.49", "145 (In3Ga) 2.05 2.32 2.74 2.56 2.83 2.73 0.91", "146 (In2GaZn) 1.94 2.21 1.69 1.70 -1.71 1.70 0.97", "147 (In2GaZn) 1.91 2.21 3.04 2.85 3.22 3.06 0.43", "148 (In4) 2.13 2.23 -1.59 -1.56 -1.63 -1.57 0.90", "149 (In3) 2.05 2.09 4.86 4.38 5.21 4.86 0.52", "150 (In3) 2.08 2.17 4.99 4.55 5.28 4.99 0.47", "151 (In2Ga) 1.80 2.09 4.46 4.14 4.68 4.46 0.59", "152 (In3) 2.06 2.08 3.14 2.81 3.43 3.13 0.57", "153 (In2GaZn) 1.90 2.30 -2.29 -2.24 -2.35 -2.28 0.91", "154 (InGaZn2) 1.90 2.20 -1.46 -1.45 -1.49 -1.46 0.88", "155 (In3) 2.07 2.10 3.91 3.54 4.16 3.90 0.50", "156 (In2Zn2) 1.94 2.32 -1.79 -1.79 -1.75 -1.77 0.52", "157 (GaZn2) 1.81 1.94 4.78 4.41 4.98 4.78 0.34", "158 (In3Ga) 1.91 2.46 3.65 3.47 3.80 3.65 0.58", "159 (In3) 2.06 2.13 2.65 2.30 2.94 2.65 0.53", "160 (In3Ga) 2.00 2.29 1.81 1.69 1.90 1.79 0.70", "161 (In2Ga) 1.85 2.14 5.14 4.83 5.36 5.14 0.21", "162 (In2Ga) 1.96 2.07 4.94 4.59 5.19 4.94 0.50", "163 (In2Ga2) 1.85 2.28 2.31 2.28 2.32 2.31 0.67", "164 (In2Ga) 1.91 2.15 5.50 5.12 5.77 5.52 0.11", "165 (In2Ga) 1.82 2.33 5.23 5.01 5.40 5.23 0.23", "166 (In3Zn) 1.92 2.34 1.67 1.60 1.75 1.64 0.76", "167 (In3Zn) 1.96 2.36 -2.22 -2.10 -2.36 -2.21 0.45"], "mean_size_of_C_Q_MHz": {"all": {"r²SCAN": 3.45, "LAK": 3.22, "HSE06": 3.62, "semicore r²SCAN": 3.45}, "the 47 with 3 metals": {"r²SCAN": 4.72, "LAK": 4.36, "HSE06": 4.96, "semicore r²SCAN": 4.72}, "the 51 with 4 metals": {"r²SCAN": 2.29, "LAK": 2.17, "HSE06": 2.38, "semicore r²SCAN": 2.28}}}, "run_times": ["r²SCAN ground state, with core levels and field gradients, in VASP (168 atoms): 1,169 s on 16 vCPUs (AMD EPYC).", "LAK ground state, with core levels and field gradients, in VASP (168 atoms): 1,102 s on 16 vCPUs (AMD EPYC).", "HSE06 ground state, with core levels and field gradients, in VASP (168 atoms): 2,878 s on 16 vCPUs (AMD EPYC).", "semicore r²SCAN ground state, with core levels and field gradients, in VASP (168 atoms): 1,950 s on 16 vCPUs (Intel Xeon)."]}